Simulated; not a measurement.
{"formula": "La6Pd13Zn4", "space_group": "Im-3m", "property": "vacancy", "of": {"defect": "Zn vacancy", "charge": 0}, "method": {"name": "r²SCAN supercell, relaxed in a fixed cell", "program": "dft", "known_error": "In 25 pure metals the vacancy's energy was 0.3 eV from the measured one on average and up to 1.1 eV off; no alloy or metallic compound was checked, and of magnetic compounds only two oxides, whose O vacancies were 0.3 and 0.9 eV too high."}, "notes": ["It is in a supercell of 69 atoms that repeats every 9.7 Å.", "In the compound the chemical potential of Zn is at most its element's, and wherever it is lower, the vacancy costs less by as much."], "structure": {"cell": {"a": 9.713}, "sites": [["La", "12e", 0.3046, 0, 0], ["Pd", "2a", 0, 0, 0], ["Pd", "24h", 0, 0.3286, 0.3286], ["Zn", "8c", 0.25, 0.25, 0.25]], "relaxed_in": "r²SCAN", "starting_structure": "a calculated one from the Materials Project"}, "values": {"formation_energy_with_its_atom_put_in_its_element_eV": 1.76, "the_same_with_no_atom_moved_eV": 1.84, "element_as": "hcp Zn (space group P6_3/mmc)", "change_of_net_moment_muB": 0.0}, "ground_state": {"method": "r²SCAN", "program": "dft", "energy_above_hull_meV_per_atom": 0, "magnetic_order": "none"}, "notes_on_the_results": {"notes": ["Relaxing moves the nearest atoms: 6 Pd by 0.03 Å outwards.", "A learned potential (PET-OMat) gave DFT its first guess, and found no other low minimum by pushing the atoms around this vacancy."]}, "run_times": {"this_property": ["The learned potential PET-OMat, relaxations of a supercell with a vacancy (68 atoms, 1 defect position): 36 s on 16 vCPUs (AMD EPYC).", "r²SCAN relaxation in a fixed cell, 2 runs (16 k-points): 58 s (68 atoms, 5 steps) and 58 s (69 atoms, 4 steps) on 16 vCPUs (AMD EPYC).", "r²SCAN single point, 5 runs: from 22 s (23 atoms, 300 k-points) to 3.1 min (68 atoms, 16 k-points, spin-polarised) on 16 vCPUs (AMD EPYC), summing to 8.3 min.", "r²SCAN single point (23 atoms, 48 k-points): 23 s on 4 vCPUs (AMD EPYC).", "Together these used 2.9 vCPU-hours.", "Its runs, timed or not, include those on the perfect crystal, but not any shared ones behind its element's energy."]}}